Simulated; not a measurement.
{"formula": "TiCo4Pt", "space_group": "F-43m", "property": "magnetic ground state among collinear orders", "method": {"name": "r²SCAN", "program": "dft", "known_error": "On metals of V to Ni other than oxides and halides in our tests, it told rightly whether a magnet has a net moment or is an antiferromagnet in 82 of 96, made strong magnets' net moments 14% too large on average, and gave moments to 13 of 22 that have no magnetic order. Its competing phases and elements may have used any of our builds. Put on one zero, their energies agreed within 0.13 meV per atom in nine of ten, but about one magnetic run in fifty ended in another state."}, "notes": ["The moments are spins alone, and a site's is that within a sphere whose radius is about 0.4 of its atom's shortest bond.", "The values with spin–orbit coupling rest on a further run, with no atom moved and the spins started along c. All the others leave it out.", "Moments that are too large can reverse the polarisation's sign, as they do in iron.", "r²SCAN puts the magnetic metals Cr, Fe and Co too low in energy beside many of their compounds, so one that has been made can seem unstable, most of all where that element is among its competing phases.", "In our tests r²SCAN made most magnetic metals' net moments too large, a few by over half. A weak moment can be several times too large, and even a large one may not be real."], "caution": "Some of these results are doubtful; see the notes after them.", "values": {"magnetic_order": "ferrimagnetic", "kind_of_order_is_decided_in_this_method": true, "net_moment_μB_per_formula_unit": 6.42, "magnetisation_T": 1.01, "site_moments_μB": {"Ti": -0.75, "Co": 1.9, "Pt": 0.24}, "spin_polarisation_at_fermi_level_percent": -58, "with_spin_orbit": {"sizes_of_spin_moments_μB": {"Ti": 0.74, "Co": 1.91, "Pt": 0.26}, "net_spin_moment_μB_per_formula_unit": 6.5}, "without_it_on_the_same_k_points": {"sizes_of_spin_moments_μB": {"Ti": 0.76, "Co": 1.91, "Pt": 0.26}, "net_spin_moment_μB_per_formula_unit": 6.49}, "list_of_orders": [{"order": "the ground state's order (spins opposed in none of the Co–Co pairs at 2.35 Å, none at 2.36 Å and all of the Co–Ti pairs at 2.76 Å)", "energy_meV_per_magnetic_atom": 0}, {"order": "spins opposed in none of the Co–Co pairs at 2.35 Å, half at 2.36 Å and 3/4 of the Co–Ti pairs at 2.76 Å (0.3 μB on Ti)", "energy_meV_per_magnetic_atom": 141}, {"order": "spins opposed in half of the Co–Co pairs at 2.35 Å and none at 2.36 Å (0.1 μB on Ti)", "energy_meV_per_magnetic_atom": 154}]}, "structure": {"cell": {"a": 6.666}, "sites": [["Ti", "4a", 0, 0, 0], ["Co", "16e", 0.6254, 0.6254, 0.6254], ["Pt", "4c", 0.25, 0.25, 0.25]], "relaxed_in": "r²SCAN", "starting_structure": "a calculated one from the Alexandria database"}, "ground_state": {"method": "r²SCAN", "program": "dft", "energy_above_hull_meV_per_atom": 53}, "notes_on_the_results": {"notes": ["By their coarse meshes of k-points, the list's energies can be several meV off.", "The polarisation is averaged over about 0.1 eV, and is negative since it favours the minority spin.", "This is the lowest state found from 12 collinear starts. The list's distances and energies, per Co, are from rougher runs with fewer k-points, on the structure relaxed from parallel spins. Some spins of a parallel start turned over by themselves, so there is no relaxed parallel state to compare with. The list leaves out further states, from +160 up."]}}